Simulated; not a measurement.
{"formula": "La4Rh2Pd5", "space_group": "P2/m", "property": "Bader charges", "method": {"name": "r²SCAN, with Bader's analysis of the density", "program": "our DFT code", "known_error": "In our tests on over 100 crystals, our DFT code's and VASP's mean charges of an element differed by 0.01 e in the median, and by about 0.3 e at most, in perchlorates, where our DFT code's match a calculation with all the electrons."}, "notes": ["Sites are numbered by element in the order of the structure's list, and are given only where an element's atoms differ by 0.05 e or more.", "A Bader charge is not an oxidation state: in a salt it's usually smaller, and in an alloy it also counts how the atoms share the space.", "Our own script averages the atoms' charges, and gives any maximum of the density on a bond between two like atoms of a non-metal or metalloid to those atoms.", "Electrons between the atoms, as in an electride, count as an atom's unless the density has a maximum there."], "values": {"mean_charges_e": {"La": 1.48, "Rh": -1.0, "Pd": -0.79}, "charges_of_unlike_sites_e": {"Pd1": -0.71, "Pd2": -0.8, "Pd3": -0.81}, "mean_basin_volumes_Å3": {"La": 20.9, "Rh": 22.0, "Pd": 22.6}}, "structure": {"cell": {"a": 7.19, "b": 4.016, "c": 8.383, "beta": 95.42}, "sites": [["La", "2m", 0.2603, 0, 0.6003], ["La", "2m", 0.2668, 0, 0.1301], ["Rh", "2n", 0.4051, 0.5, 0.3533], ["Pd", "1b", 0, 0.5, 0], ["Pd", "2n", 0.017, 0.5, 0.3281], ["Pd", "2n", 0.3412, 0.5, 0.8736]], "relaxed_in": "r²SCAN", "starting_structure": "a calculated one from the Alexandria database"}, "ground_state": {"method": "r²SCAN", "program": "our DFT code", "energy_above_hull_meV_per_atom": 42, "magnetic_order": "none"}, "run_times": {"this_property": ["Our DFT code, r²SCAN single point with Bader charges (11 atoms, 336 k-points): 22 s on 16 vCPUs (AMD EPYC)."]}}